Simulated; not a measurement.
{"formula": "AgFeO2", "space_group": "C2/c", "property": "effective masses", "method": {"name": "r²SCAN+U without spin–orbit coupling or phonons, as the bare bands' conductivity masses, averaged over each edge's carriers at 300 K", "program": "The DFT code and BoltzTraP2 26.3.1", "known_error": "We have no test on magnets, whose masses depend strongly on the functional and the U."}, "notes": ["A carrier's mass is the harmonic mean over directions.", "The distance to the next band is the least at one k-point, among the states within 0.1 eV of the edge.", "The moments are held in their order, which a real crystal may have lost at 300 K. Another order, even of nearly the same energy, can halve or double a heavy mass.", "These masses can depend strongly on the U, and with the same U two codes differed by a quarter in one of our tests. Real carriers in such a crystal may hop as small polarons, which are left out.", "The remaining notes are on the crystal's structure and ground state.", "A non-collinear magnetic order, of which none was calculated, may be lower.", "In our tests on oxides, the gap in r²SCAN with a U missed measured ones by 0.5 eV on average, and was about as often too wide as too narrow.", "r²SCAN+U can choose the wrong magnetic order, or give one to a crystal that really has none."], "values": {"electron_mass_mₑ": 1.4, "electron_masses_by_direction_mₑ": {"at 7° from the normal to the bc plane": 0.9, "along b": 1.4, "at 7° from c": 2.7}, "electron_density_of_states_mass_mₑ": 1.3, "effective_density_of_conduction_states_at_300_K_per_cm3": 3.6e+19, "distance_to_the_next_conduction_band_of_its_spin_eV": 0.08, "hole_mass_mₑ": 2.0, "hole_masses_by_direction_mₑ": {"at 9° from the normal to the ab plane": 0.97, "at 9° from a": 4.2, "along b": 4.3}, "hole_density_of_states_mass_mₑ": 5.4, "effective_density_of_valence_states_at_300_K_per_cm3": 3.2e+20, "distance_to_the_next_valence_band_of_its_spin_eV": 0.31}, "structure": {"cell": {"a": 12.737, "b": 3, "c": 5.426, "beta": 108.12}, "sites": [["Ag", "4a", 0, 0, 0], ["Fe", "4c", 0.25, 0.25, 0], ["O", "8f", 0.1654, 0.2414, 0.6073]], "relaxed_in": "r²SCAN+U (U = 2.5 eV on Fe)", "starting_structure": "a calculated one from the Alexandria database"}, "ground_state": {"method": "r²SCAN+U", "program": "dft", "energy_above_hull_meV_per_atom": 54, "magnetic_order": "antiferromagnetic"}, "notes_on_the_results": {"notes": ["The magnetic cell is twice as large as the crystal's primitive cell. That folds the bands, so the next band can be the same one, brought from another wavevector.", "The remaining notes are on the crystal's structure and ground state.", "The crystal lies 54 meV per atom above another structure of this formula, a measured one (COD 4331398) in space group R-3m."]}, "run_times": {"this_property": ["r²SCAN+U single point with band energies, 6 runs (16 atoms, 225 k-points, spin-polarised): from 16 s (bands at 1 k-point) to 98 s (bands at 320 k-points) on 16 vCPUs (AMD EPYC), summing to 5.2 min.", "BoltzTraP2, band interpolation and Boltzmann transport (16 atoms, 12 bands, 609 irreducible k-points): 11 s on 4 vCPUs (AMD EPYC).", "Together these used 84 vCPU-minutes."]}}